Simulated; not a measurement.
{"formula": "La3YO6", "space_group": "R-3", "property": "barrier to an ion's migration", "of": {"ion": "O", "charge": -2, "mechanism": "vacancy", "path": "the easiest"}, "method": {"name": "HSE06 in a supercell, on paths from nudged elastic bands in the learned potential PET-MAD", "program": "The DFT code, with UPET 0.3.1 and ASE 3.30 for the paths", "known_error": "In our tests on 21 barriers of charged defects in insulators, nearly all of them vacancies, HSE06 missed the measured one by 0.16 eV on average and was too low in 17, where r²SCAN missed by 0.13 eV."}, "notes": ["The barrier is the least energy, above the lowest form of one isolated vacancy, at which the hops that were found join into an endless path. The energy to make the vacancy, its binding to other defects, and zero-point motion are left out.", "The supercell has 60 atoms and repeats every 10.1 Å, with the crystal's lattice held. The vacancy is made by removing O²⁻, against a uniform background charge, so no polaron goes with it. The lattice is r²SCAN's, and HSE06's own could give another barrier. The potential has no notion of charge, so its own energies may be those of another charge.", "The potential's own figures come from structures that the learned potential PET-MAD relaxed and DFT didn't. The potential was trained on r²SCAN, and has no notion of charge.", "HSE06 samples the supercell's whole zone with one special k-point.", "Within one search, any second potential only recalculates the energies, with no atom moved, and its figures aren't given here.", "An element's sites are numbered in the order in which the structure lists them.", "The search follows a limited number of forms and hops, and can miss a lower path.", "Fixed settings of the search for hops, unless a run says otherwise: BFGS relaxes the defect's forms to 0.015 eV/Å or for 150 steps, whichever comes first. Each hop is first relaxed halfway along, in up to 5 of the roomiest ways past the atoms in between. Only hops that may bear on a barrier, and a few more, get a band, by one of those ways. Another way gets one only if its middle lies below that band's top, so a lower way can be missed. A band starts with 5 to 9 images between its ends, and has springs of 1 eV/Å² and the improved tangent. FIRE moves it to 0.3 eV/Å or for 25 steps, and then, with its top image climbing and looser limits for the others, to 0.04 eV/Å or for 80 steps. A band that passes a resting place is split there. A top image that hasn't settled is then moved on its own, by BFGS. A hop is given up if its ends relax to other places, if over 0.12 eV/Å is left on its top image, or if an atom jumps over 2.2 Å between images. In a larger cell BFGS relaxes each form and saddle to 0.01 eV/Å or for 110 steps, with a saddle kept from moving along its unstable mode, or along its band if none is found. It counts as lost there if its fastest atom's distance to one of its 4 nearest neighbours changes by over 0.3 Å. Any band still running 120 minutes into the search is stopped, and so is any relaxation at 180 minutes.", "Fixed settings of the denser bands in PET-MAD: up to 12 hops that still have no saddle, and may decide the easiest path or the barrier that was asked for, get such bands from two starts, and keep the lower. Those have 7 to 35 images between their ends, whatever number the run has set, and springs of 5 eV/Å². FIRE moves them whole for up to 250 steps, and only then do their top images climb, by BFGS. They are given up 220 minutes into the search, and in this potential the search's other two limits on time are 180 minutes longer than usual.", "Fixed settings of DFT's correction of a hop: it takes up to 10 quasi-Newton steps, which start from the potential's force constants and move no atom over 0.2 Å. They end once the next is predicted to change the energy by under 0.02 eV, or 0.06 after the last that is allowed, and that change is added. A saddle whose first forces reach 0.15 eV/Å (rms) is also tested by a step off it, if any step is left. HSE06 takes its own such steps after the semilocal functional's, from that one's geometry and force constants wherever it has settled the cell.", "The remaining notes are on the crystal's structure and ground state.", "The gap in r²SCAN is typically 20 to 30% too narrow, by our tests."], "caution": "Some of these results are doubtful; see the notes after them.", "values": {"barrier_eV": 0.77, "hops_calculated_in_DFT": [{"between": "O1 and O1", "length_Å": 3.37, "saddle_above_the_lowest_form_eV": 0.56}, {"between": "O2 and O2", "length_Å": 3.49, "direction": "in the ab plane", "saddle_above_the_lowest_form_eV": 0.76}, {"between": "O2 and O1", "length_Å": 3.1, "saddle_above_the_lowest_form_eV": 0.77}], "energy_above_the_lowest_form_eV": {"O2": 0.0, "O1": 0.07}, "neighbours_of_the_moving_ion": {"at_the_limiting_saddle": "2 La at 2.28 to 2.31 Å, 2 more La at 2.86 Å and 5 O at 3.01 to 3.52 Å", "nearest_other_atom_there": "O at 3.72 Å", "nearest_La_there_had_they_not_moved": "2.04 to 2.17 Å", "nearest_La_when_it_is_on_its_lattice_site": "3 at 2.40 to 2.47 Å"}, "by_the_learned_potential_alone": {"barrier_without_size_correction_eV": null, "energies_along_the_limiting_hop_without_size_correction_eV": [0.0, 0.56, 1.14, 1.3, 1.22, 0.7, 0.16], "limiting_hop_bows_by_Å": 0.7}}, "structure": {"cell": {"a": 10.145, "c": 11.787}, "sites": [["La", "18f", 0.0384, 0.2661, 0.2089], ["Y", "3a", 0, 0, 0], ["Y", "3b", 0, 0, 0.5], ["O", "18f", 0.0274, 0.1845, 0.8776], ["O", "18f", 0.0303, 0.2121, 0.4056]], "relaxed_in": "r²SCAN", "starting_structure": "a calculated one from the Alexandria database"}, "ground_state": {"method": "r²SCAN", "program": "dft", "energy_above_hull_meV_per_atom": 4, "magnetic_order": "none"}, "notes_on_the_results": {"notes": ["As the potential relaxes it in this supercell, without DFT, the vacancy is lowest at O2. It is 0.15 eV higher at O1.", "The barrier isn't corrected for the strain between the defect and its periodic copies, which is often worth 0.1 eV. The potential's correction, from a cell of 180 atoms (15.6 Å), wasn't applied, since the potential misses HSE06's energy for a form or saddle here by over 0.2 eV. With the larger cell's energies, the potential's own barrier would go from 1.30 to 0.88 eV. No elastic band was run there, and its forms and saddles were only relaxed again, so one of them may have turned into another. By a sum over point charges, the charge's interaction with its copies makes the barrier too high by about 0.5 eV divided by the static permittivity, which wasn't calculated.", "For comparison, r²SCAN by the DFT code puts the limiting saddle 0.76 eV above the same form of the vacancy, in the same supercell, where HSE06 has 0.77.", "On the vacancy as r²SCAN had relaxed it, HSE06 found forces of 0.12 eV/Å (rms), and took 1 step, which moved atoms by up to 0.06 Å. On the saddle as r²SCAN had relaxed it, HSE06 found forces of 0.07 eV/Å (rms), for which the change from relaxing, under 0.02 eV, was only estimated.", "Of 14 candidate hops, the potential has a finished band for 9. With no correction for the cell's size, it has the limiting hop's top at 1.30 eV. The lowest hops that this calculation left to the potential are one from O2 to O2, of 3.00 Å, with its top at 1.19 eV; one from O1 to O1, of 3.03 Å along ⟨1 −2 0⟩, at 1.42 eV; one from O2 to O2, of 3.13 Å, at 1.62 eV. Those with no finished band include one from O2 to O1, of 3.84 Å, whose roughly relaxed middle lies at 1.90 eV.", "HSE06's barrier was sought only for the easiest path. In the semilocal functional, the easiest path takes 0.76 eV, and joining hops into one network in all three directions takes 0.76 eV, by a calculation that rests partly on structures which only the potential relaxed.", "The potential's own barrier has no value, since the top of a hop that may decide the barrier changes from 1.30 to 0.88 eV between supercells of 60 and 180 atoms. Taken as they stand, its energies give 1.30 eV in this supercell.", "The remaining notes are on the crystal's structure and ground state.", "Learned potentials relaxed some other structures of this formula and put them higher, and DFT didn't calculate them, so one may still be lower."]}, "run_times": {"this_property": ["HSE06 single point, 9 runs: from 13 s (20 atoms, 3×3×3 k-mesh) to 42 s (59 atoms, 1 k-point, charged cell) on 16 vCPUs (AMD EPYC), summing to 5.3 min.", "r²SCAN single point (20 atoms, 3×3×3 k-mesh): 5 s on 4 vCPUs (AMD EPYC 9R05).", "The learned potential PET-MAD, relaxations and nudged elastic bands for a vacancy's hops, then single points of the smaller cell in PET-OMat (59 atoms, at least 9 paths, minima and saddles relaxed again with 179 atoms): 6.0 min on 16 vCPUs (AMD EPYC).", "The learned potential PET-MAD, finite-difference Hessian to precondition DFT's steps, 5 runs (59 atoms): 38 to 67 s each on 4 vCPUs (AMD EPYC), summing to 3.8 min.", "r²SCAN single point, 20 runs (59 atoms, 1 k-point, charged cell): 17 to 22 s each on 4 vCPUs (AMD EPYC), summing to 6.8 min.", "Together these used 3.7 vCPU-hours."]}}